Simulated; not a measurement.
{"formula": "C8H14CuN4O8", "space_group": "P2_1/c", "property": "orbital make-up of the electronic states", "method": {"name": "r²SCAN+rVV10, with Löwdin's projections of the states", "program": "our DFT code", "known_error": "In our tests on 61 crystals, our DFT code and VASP agreed within 0.05 eV on a centre and 1 point on a share nine times in ten, but another choice of orbitals often changes a share by 10 to 60% of itself, and typically moves a centre by 0.1 eV, or by 0.3 for an early metal's d and 0.7 for a metal's p."}, "notes": ["Our DFT code projects the states on free atoms' orbitals, made orthogonal by Löwdin's method, and our own script averages over energy, so counts and shares are approximate.", "A shell's centre is the mean energy of the middle 80% of its filled states, over all its element's atoms, and its marks are the means around their 10% and 90% points. Its count includes its share of the bonds, so a formally empty shell has one too.", "Energies are from the valence-band top, and states are counted down to −12 eV. A shell may have gaps between its marks, so its centre is a mean and needn't be a level. Weight in a distant band can pull a mark far out, and the centre too.", "The shares of the highest filled and the lowest empty state are means over any states that are degenerate with them. Those within 0.3 eV can differ, since a flatter band nearby can outweigh that state.", "The rest of the states lies in shells that aren't named, such as most elements' outer s, or in no orbital, as between the atoms. Most metals' empty p shells aren't projected on, so their neighbours' counts and shares take in part of that weight.", "The remaining notes are on the crystal's structure and ground state.", "r²SCAN binds monovalent Cu in oxides too weakly against divalent Cu and the metal, by about 0.1 eV for each Cu atom in our test against measurement. So it makes Cu₂O unstable against CuO and Cu, though the real one is stable.", "Without a U, the gap in r²SCAN+rVV10 of a compound with moments on an open d shell can be several times too narrow.", "r²SCAN+rVV10 can choose the wrong magnetic order, or give one to a crystal that really has none."], "caution": "Some of these results are doubtful; see the notes after them.", "structure": {"cell": {"a": 6.369, "b": 21.436, "c": 4.802, "beta": 108.12}, "sites": [["Cu", "2a", 0, 0, 0], ["C", "4e", 0.0794, 0.1777, 0.363], ["C", "4e", 0.216, 0.1145, 0.103], ["C", "4e", 0.2341, 0.1752, 0.2148], ["C", "4e", 0.325, 0.0794, 0.9226], ["O", "4e", 0.2516, 0.0237, 0.8574], ["O", "4e", 0.2616, 0.5516, 0.9184], ["O", "4e", 0.3405, 0.7202, 0.688], ["O", "4e", 0.4749, 0.1031, 0.8428], ["N", "4e", 0.0204, 0.6216, 0.1644], ["N", "4e", 0.0613, 0.0828, 0.1796], ["H", "4e", 0.0314, 0.2148, 0.4823], ["H", "4e", 0.1337, 0.6039, 0.068], ["H", "4e", 0.309, 0.5211, 0.0772], ["H", "4e", 0.3464, 0.2114, 0.1956], ["H", "4e", 0.3369, 0.7417, 0.5059], ["H", "4e", 0.3841, 0.5646, 0.8462], ["H", "4e", 0.4119, 0.6802, 0.6806]], "relaxed_in": "r²SCAN+rVV10", "starting_structure": "a measured one from the Crystallography Open Database"}, "values": {"filled_shells": {"Cu 3d": {"electrons_per_atom": 9.2, "centre_eV": -2.0, "lower_mark_eV": -4.3, "upper_mark_eV": -0.4}, "C 2p": {"electrons_per_atom": 2.6, "centre_eV": -5.45, "lower_mark_eV": -10.5, "upper_mark_eV": -1.2}, "O 2p": {"electrons_per_atom": 4.9, "centre_eV": -3.93, "lower_mark_eV": -8.0, "upper_mark_eV": -1.4}, "N 2p": {"electrons_per_atom": 3.4, "centre_eV": -5.73, "lower_mark_eV": -10.5, "upper_mark_eV": -1.3}, "H 1s": {"electrons_per_atom": 0.5, "centre_eV": -7.31, "lower_mark_eV": -10.2, "upper_mark_eV": -4.8}}, "shares_within_0.3_eV_of_the_valence_band_top_percent": {"Cu 3d": 65, "O 2p": 26, "N 2p": 3, "C 2p": 1, "the rest": 5}, "shares_within_0.3_eV_of_the_conduction_band_bottom_percent": {"Cu 3d": 63, "O 2p": 17, "N 2p": 9, "C 2p": 2, "the rest": 9}, "shares_of_the_highest_filled_state_percent": {"Cu 3d": 65, "O 2p": 26, "N 2p": 3, "C 2p": 1, "the rest": 5}, "shares_of_the_lowest_empty_state_percent": {"Cu 3d": 63, "O 2p": 17, "N 2p": 8, "C 2p": 2, "H 1s": 1, "the rest": 9}, "other_spins_edge_below_the_valence_band_top_eV": 0.3, "other_spins_edge_above_the_conduction_band_bottom_eV": 1.54, "top_and_bottom_have_opposite_spins": false}, "ground_state": {"method": "r²SCAN+rVV10", "program": "our DFT code", "energy_above_hull_meV_per_atom": 171, "magnetic_order": "ferromagnetic", "kind_of_order_is_decided_in_this_method": false}, "notes_on_the_results": {"notes": ["What a shell has below the lowest energy that is counted, as in the 2s bands of N, O and F, is left out, so its count can be short. That limit may run through a band here, so the marks and centres of C 2p, N 2p and H 1s may depend on it.", "The remaining notes are on the crystal's structure and ground state.", "Its volume ends 5% smaller than in the measured structure from which it began. The calculation leaves out thermal and zero-point expansion.", "The magnetic order is undecided, since the lowest states are too close to rank with confidence."]}, "run_times": {"this_property": ["Our DFT code, r²SCAN+rVV10 single point with density of states (70 atoms, 72 k-points, 324-point k-mesh for the density of states, spin-polarised): 3.2 min on 16 vCPUs (AMD EPYC)."]}}